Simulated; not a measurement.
{"material": "amorphous SiO₂/largely crystalline HfO₂ with an oxide layer of 75% Gd and 25% Ra", "family": "dipole layers between amorphous silica and largely crystalline hafnia", "design": {"dopant": "Gd", "codopant": "Ra", "share": 25}, "added_cations_1e14_per_cm2": {"Gd": 5.44, "Ra": 1.81}, "method": "Learned potentials made this structure. NEP89 quenched the two films, and PET-MAD relaxed them, and then, with every mass set to 25 u, melted the middle of the stack at 5000 K, held it at 3200 K for 4.5 ps, cooled it to 1400 K in 9 ps and then to 100 K, and relaxed it. r²SCAN in VASP at 420 eV (PAW, Γ point, dipole correction) then relaxed it for up to 12 steps, towards 0.12 eV/Å. Atoms tagged 0 stayed where the potentials put them, and those tagged 2 moved as one body. A threshold shift is the vacuum step of a blank, which is the same stack with a layer of HfO₂, less this stack's. The learned potential is poor for open 4f shells, so it melted Y in place of Gd, and only the DFT relaxation tells the two apart. There Gd is trivalent, with its 4f electrons held in the core, so their levels are left out of the gap. Our DFT code has no PAW file of Eu, Gd or Yb with 4f in the core, so VASP calculated these cells. The undoped ones are our DFT code's.", "check_against_measurements": "This method missed its check: for six elements, differences between mean shifts were 0.32 V off, where 0.25 was allowed and predicting no change gives 0.44. That supports a large change's direction, and not its size. The other quantities are unchecked. Measured with Gd alone, in other stacks: about −0.35 V from a cap of unknown dose, though +0.11 V without the gate's silicon overlayer (Caraveo-Frescas et al., Applied Physics Letters, 2012). No measured shift was compared for Ra.", "limits": "There is no silicon channel, gate metal or fixed charge, and the layer was put at the interface by hand. The potentials have no explicit long-range electrostatics. PET-MAD's energies favour large dipoles more than r²SCAN's do, so it probably exaggerates differences between layers. The slab's free faces can set its gap. The melt's height is fixed by an assumed volume for each oxide, which the added thickness mostly repeats.", "note": "This is one small glass. Its step scatters from glass to glass by 0.6 to 1.2 V, depending on the layer, so only the mean of many is a prediction. A state's shares are of its weight inside VASP's PAW spheres, and another division would give other shares.", "zero_of_the_shifts": "The blank only adds HfO₂ to HfO₂, which should shift nothing, yet its vacuum step lies 0.26 ± 0.05 V from that of the stack with no layer, for an unknown cause. So the zero of these shifts is unsure by about that much, and those from the blank were mostly more negative than the measured ones.", "threshold_shift_of_all_cells_V": {"mean": -0.665, "standard_error": 0.073, "cells": 128, "mean_from_the_stack_with_no_layer": -0.4}, "r2SCAN": {"vacuum_step_hafnia_less_silica_eV": 0.248, "slab_gap_eV": 3.441, "highest_filled_state_shares": {"O": 0.95, "Si": 0.0, "Hf": 0.05, "Gd": 0.0, "Ra": 0.0}, "lowest_empty_state_shares": {"O": 0.5, "Si": 0.46, "Hf": 0.01, "Gd": 0.03, "Ra": 0.0}, "threshold_shift_V": -1.841, "largest_force_left_eV_per_angstrom": 0.175, "dopants": {"Gd": {"effective_coordination_number": 5.03, "oxygen_bond_angstrom": 2.282, "share_of_its_oxygens_on_Si": 0.3, "share_of_its_oxygens_on_Hf": 0.83}, "Ra": {"effective_coordination_number": 6.82, "oxygen_bond_angstrom": 2.802, "share_of_its_oxygens_on_Si": 0.07, "share_of_its_oxygens_on_Hf": 1.0}}, "Si_O_Si_bridges": 44, "oxygens_on_one_Si": 8, "O_O_bonds": 0}, "structure_from_the_learned_potentials": {"cell_angstrom": [10.5, 10.5, 30.0], "elements": "O O O Si O O Si O O Si Si Si O O Si Si O Si O Si O Si Si Si O O Si O Si O O O Si Si O O Si O O Si O O Si O O O O O O O O O O Si O Si Si O O Si O O O O O O O O Si O O O O O O O Hf Hf Hf Hf Hf Hf O Hf O Hf O O O O Hf O Hf O O O Hf O O Hf O O O O O O Hf Hf O O O O Hf Hf O O O O O O O O O O Hf O O O O O Hf Hf Hf Hf O Hf O Hf O O O O O Hf O Gd Gd Ra Ra O O O O Gd O O O O Gd Gd O O Gd", "tags": "1001000010000011101111011111001000101000010000101111001100011000011101012112222121111112122211222211221111112121212121112122212122112222121212211111111111111111111", "positions_angstrom": [[3.292, 0.066, 13.017], [1.394, 6.51, 7.701], [8.62, 4.161, 5.443], [9.217, 5.543, 14.076], [8.257, 10.079, 8.983], [5.277, 7.773, 5.915], [3.845, 8.242, 6.483], [9.301, 0.424, 6.882], [5.157, 8.172, 10.521], [4.896, 7.31, 9.194], [1.675, 0.043, 9.069], [8.517, 4.153, 8.571], [9.757, 8.275, 7.615], [2.667, 0.768, 8.032], [8.398, 10.058, 10.598], [6.946, 2.138, 11.388], [2.636, 4.944, 11.528], [6.628, 7.547, 6.769], [3.827, 6.122, 9.668], [2.192, 0.814, 12.063], [3.993, 2.532, 10.182], [6.332, 7.765, 11.578], [4.367, 3.67, 6.486], [9.529, 8.584, 14.898], [9.899, 9.541, 10.936], [8.812, 5.745, 12.516], [7.831, 5.086, 11.436], [1.278, 8.602, 12.721], [2.022, 5.938, 6.318], [6.277, 7.185, 8.336], [7.374, 9.009, 11.345], [3.202, 4.806, 6.352], [3.911, 0.792, 7.021], [8.727, 9.536, 7.532], [6.506, 2.425, 9.837], [3.847, 7.892, 8.087], [0.063, 9.583, 12.43], [3.892, 2.138, 6.063], [4.679, 3.568, 8.075], [0.535, 7.675, 8.421], [0.061, 2.708, 6.612], [7.366, 3.622, 11.972], [7.195, 4.681, 6.114], [7.486, 8.92, 6.701], [1.434, 8.998, 8.665], [0.747, 5.16, 5.601], [9.32, 9.309, 13.447], [3.81, 9.864, 6.24], [0.98, 6.802, 9.936], [8.154, 1.027, 11.239], [5.857, 7.887, 13.105], [0.699, 0.58, 12.683], [7.202, 4.192, 7.652], [10.064, 4.243, 6.263], [6.688, 6.228, 11.206], [2.254, 5.734, 10.01], [5.148, 2.332, 9.004], [7.341, 6.294, 6.052], [0.371, 0.977, 8.868], [2.755, 3.426, 10.721], [2.253, 0.179, 10.565], [2.702, 7.331, 5.729], [9.688, 4.899, 7.714], [8.979, 2.593, 8.688], [5.714, 4.137, 5.636], [0.218, 4.99, 14.179], [1.973, 4.163, 9.454], [8.482, 4.885, 9.984], [9.943, 1.676, 7.736], [2.853, 7.047, 14.222], [5.21, 1.019, 8.017], [2.225, 2.47, 11.939], [9.952, 0.947, 24.557], [6.767, 10.49, 18.011], [7.518, 2.759, 16.962], [1.203, 3.34, 22.541], [2.955, 4.757, 23.022], [1.203, 2.094, 24.129], [8.208, 7.339, 24.132], [8.419, 6.478, 20.519], [6.455, 4.758, 23.021], [8.138, 3.524, 18.675], [1.45, 8.831, 18.378], [4.746, 5.202, 20.222], [9.985, 10.126, 20.819], [3.019, 7.454, 18.213], [1.966, 3.896, 15.825], [8.214, 8.588, 22.549], [4.174, 9.286, 18.436], [1.204, 5.868, 22.742], [9.955, 10.003, 23.035], [1.206, 8.589, 22.548], [1.066, 8.907, 20.37], [7.909, 8.21, 19.751], [9.958, 8.636, 24.511], [2.954, 8.637, 24.505], [8.204, 2.092, 24.127], [2.952, 3.39, 24.497], [0.561, 8.872, 15.398], [4.844, 6.819, 14.78], [9.953, 3.388, 24.502], [4.703, 0.619, 22.738], [9.966, 3.535, 18.107], [6.235, 10.019, 20.811], [4.611, 4.21, 18.598], [10.358, 7.273, 20.393], [4.594, 9.016, 20.376], [2.458, 9.044, 14.364], [4.706, 5.872, 22.734], [6.612, 5.13, 20.896], [6.452, 3.389, 24.493], [9.869, 1.374, 15.852], [2.952, 10.006, 23.031], [3.097, 3.421, 17.38], [2.959, 6.195, 24.55], [2.502, 7.395, 20.363], [8.206, 0.615, 22.742], [2.618, 10.443, 15.848], [4.521, 2.509, 16.391], [9.986, 4.821, 20.851], [2.954, 0.949, 24.553], [4.83, 7.066, 19.517], [1.202, 0.617, 22.744], [4.701, 3.345, 22.538], [6.454, 10.006, 23.03], [9.355, 0.061, 18.151], [6.456, 6.195, 24.549], [2.863, 9.955, 20.884], [8.21, 3.34, 22.54], [8.206, 5.868, 22.738], [8.043, 0.687, 16.555], [8.038, 10.368, 19.697], [4.702, 2.095, 24.123], [4.707, 7.341, 24.128], [9.955, 6.193, 24.554], [9.956, 4.755, 23.026], [8.4, 4.369, 14.841], [1.206, 7.34, 24.133], [4.545, 9.025, 14.991], [6.457, 8.637, 24.502], [2.885, 4.699, 20.918], [4.705, 8.594, 22.546], [6.452, 0.948, 24.551], [1.256, 5.757, 20.28], [1.989, 5.623, 18.433], [5.639, 10.214, 13.476], [2.361, 4.964, 13.857], [0.474, 2.168, 20.271], [6.949, 7.563, 17.434], [8.2, 1.929, 19.845], [4.035, 6.955, 16.658], [8.106, 5.572, 18.8], [9.134, 7.001, 14.816], [4.624, 0.267, 16.712], [4.513, 4.876, 14.19], [5.859, 1.541, 12.367], [6.332, 5.861, 15.687], [6.408, 0.672, 15.277], [0.835, 0.097, 17.008], [6.184, 3.773, 15.28], [8.445, 9.249, 15.882], [2.088, 1.882, 18.055], [10.249, 3.474, 15.935]]}, "structure_after_r2SCAN": {"cell_angstrom": [10.5, 10.5, 30.0], "elements": "O O O Si O O Si O O Si Si Si O O Si Si O Si O Si O Si Si Si O O Si O Si O O O Si Si O O Si O O Si O O Si O O O O O O O O O O Si O Si Si O O Si O O O O O O O O Si O O O O O O O Hf Hf Hf Hf Hf Hf O Hf O Hf O O O O Hf O Hf O O O Hf O O Hf O O O O O O Hf Hf O O O O Hf Hf O O O O O O O O O O Hf O O O O O Hf Hf Hf Hf O Hf O Hf O O O O O Hf O Gd Gd Ra Ra O O O O Gd O O O O Gd Gd O O Gd", "tags": "1001000010000011101111011111001000101000010000101111001100011000011101012112222121111112122211222211221111112121212121112122212122112222121212211111111111111111111", "positions_angstrom": [[3.273, 0.096, 13.034], [1.394, 6.51, 7.701], [8.62, 4.161, 5.443], [9.187, 5.643, 14.066], [8.257, 10.079, 8.983], [5.277, 7.773, 5.915], [3.845, 8.242, 6.483], [9.301, 0.424, 6.882], [5.13, 8.166, 10.526], [4.896, 7.31, 9.194], [1.675, 0.043, 9.069], [8.517, 4.153, 8.571], [9.757, 8.275, 7.615], [2.667, 0.768, 8.032], [8.378, 10.049, 10.606], [6.936, 2.151, 11.388], [2.627, 4.957, 11.501], [6.628, 7.547, 6.769], [3.822, 6.111, 9.632], [2.184, 0.821, 12.06], [3.986, 2.537, 10.169], [6.3, 7.761, 11.6], [4.367, 3.67, 6.486], [9.478, 8.673, 14.921], [9.88, 9.529, 10.933], [8.796, 5.808, 12.489], [7.822, 5.108, 11.429], [1.273, 8.654, 12.731], [2.022, 5.938, 6.318], [6.277, 7.185, 8.336], [7.35, 8.997, 11.335], [3.202, 4.806, 6.352], [3.911, 0.792, 7.021], [8.727, 9.536, 7.532], [6.506, 2.448, 9.829], [3.847, 7.892, 8.087], [0.041, 9.61, 12.433], [3.892, 2.138, 6.063], [4.679, 3.568, 8.075], [0.535, 7.675, 8.421], [0.061, 2.708, 6.612], [7.391, 3.631, 11.948], [7.195, 4.681, 6.114], [7.486, 8.92, 6.701], [1.434, 8.998, 8.665], [0.747, 5.16, 5.601], [9.291, 9.367, 13.443], [3.81, 9.864, 6.24], [0.972, 6.802, 9.924], [8.128, 1.024, 11.227], [5.84, 7.877, 13.127], [0.667, 0.618, 12.627], [7.202, 4.192, 7.652], [10.064, 4.243, 6.263], [6.651, 6.224, 11.194], [2.249, 5.733, 9.991], [5.148, 2.332, 9.004], [7.341, 6.294, 6.052], [0.371, 0.977, 8.868], [2.748, 3.433, 10.713], [2.262, 0.184, 10.557], [2.702, 7.331, 5.729], [9.688, 4.899, 7.714], [8.979, 2.593, 8.688], [5.714, 4.137, 5.636], [0.185, 5.093, 14.19], [1.967, 4.162, 9.432], [8.472, 4.91, 9.968], [9.943, 1.676, 7.736], [2.836, 7.097, 14.228], [5.21, 1.019, 8.017], [2.224, 2.476, 11.922], [9.786, 1.154, 24.623], [6.703, 10.633, 18.082], [7.624, 2.887, 17.043], [1.037, 3.547, 22.607], [2.789, 4.964, 23.089], [1.037, 2.302, 24.195], [8.042, 7.546, 24.198], [8.272, 6.602, 20.586], [6.289, 4.966, 23.088], [8.209, 3.654, 18.777], [1.375, 8.959, 18.464], [4.588, 5.327, 20.34], [9.856, 10.278, 20.907], [2.94, 7.581, 18.305], [1.916, 3.994, 15.892], [8.048, 8.796, 22.616], [4.098, 9.405, 18.521], [1.038, 6.075, 22.808], [9.79, 10.211, 23.101], [1.04, 8.796, 22.615], [0.921, 9.034, 20.445], [7.769, 8.358, 19.864], [9.793, 8.843, 24.578], [2.788, 8.845, 24.571], [8.038, 2.3, 24.193], [2.786, 3.597, 24.564], [0.524, 8.936, 15.394], [4.796, 6.885, 14.862], [9.787, 3.596, 24.569], [4.537, 0.826, 22.805], [10.037, 3.685, 18.209], [6.094, 10.206, 20.88], [4.46, 4.307, 18.739], [10.205, 7.43, 20.404], [4.459, 9.184, 20.47], [2.441, 9.086, 14.39], [4.54, 6.079, 22.8], [6.449, 5.339, 20.998], [6.286, 3.596, 24.559], [9.824, 1.447, 15.892], [2.786, 10.213, 23.098], [3.052, 3.533, 17.449], [2.793, 6.402, 24.617], [2.328, 7.546, 20.458], [8.04, 0.823, 22.809], [2.591, 10.478, 15.841], [4.491, 2.664, 16.475], [9.815, 5.005, 20.924], [2.788, 1.156, 24.62], [4.647, 7.19, 19.646], [1.036, 0.824, 22.81], [4.535, 3.552, 22.605], [6.288, 10.214, 23.097], [9.281, 0.163, 18.228], [6.29, 6.402, 24.616], [2.72, 10.125, 20.953], [8.044, 3.547, 22.607], [8.041, 6.076, 22.805], [8.018, 0.781, 16.655], [7.95, 10.508, 19.793], [4.536, 2.302, 24.189], [4.541, 7.549, 24.195], [9.789, 6.401, 24.621], [9.79, 4.962, 23.093], [8.342, 4.471, 14.798], [1.04, 7.548, 24.2], [4.542, 9.068, 15.018], [6.291, 8.844, 24.569], [2.714, 4.879, 21.007], [4.539, 8.801, 22.613], [6.286, 1.156, 24.618], [1.095, 5.917, 20.339], [1.894, 5.795, 18.52], [5.719, 10.249, 13.558], [2.349, 4.989, 13.889], [0.585, 2.234, 20.359], [6.793, 7.767, 17.541], [8.17, 2.053, 19.911], [3.899, 7.069, 16.707], [7.968, 5.675, 18.882], [9.078, 7.094, 14.803], [4.56, 0.401, 16.796], [4.522, 4.961, 14.207], [5.828, 1.57, 12.35], [6.252, 5.955, 15.807], [6.377, 0.815, 15.35], [0.804, 0.186, 17.062], [6.174, 3.86, 15.348], [8.4, 9.373, 15.887], [2.167, 1.909, 18.052], [10.162, 3.569, 15.993]]}, "run_times": ["melt and quench of 2 cells with the learned potential PET-MAD, 64 runs (163 atoms): 2,218 to 5,334 s each on 4 vCPUs (AMD EPYC, Intel Xeon).", "r²SCAN relaxation in VASP, 128 runs (163 atoms): 1,166 to 4,806 s each on 16 vCPUs (AMD EPYC, Intel Xeon).", "HSE06 single point in VASP, 4 runs (163 atoms): 1,309 to 2,585 s each on 16 vCPUs (AMD EPYC, Intel Xeon)."]}